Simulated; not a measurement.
{"formula": "HfS3", "space_group": "Cmcm", "property": "doping limits", "method": {"name": "r²SCAN+rVV10 supercells of the charged native defects, at one k-point, corrected for their size, and set against HSE06's band edges", "program": "VASP 6.6.1, with our DFT code for the band edges and the permittivity, and pydefect 0.10.1 for the correction", "known_error": "Where two crystals' limits differed by 0.75 eV or more, the one with the lower value had reached the higher measured carrier density in 26 of 26 p-type pairs, mostly against three oxides, and 36 of 47 n-type ones, and in wide gaps the limits can be too hopeful by 0.7 eV or more."}, "notes": ["The limits are from vacancies of Hf and S; the vacancy of a whole S₂ group; interstitial Hf and S; the antisites Hf on S and S on Hf. Net charges are in brackets, with any spin. The elements' usual charges are no guide here, so each is taken with its electrons paired at growing charges of both signs, up to one that is too great for it, and beyond 4 only as far as its ions' full charges lead. Unpaired electrons are tried where one of those states has a level for them. A listed state needn't be the defect's stable one anywhere in the gap, and at a high charge may include carriers that the host traps beside it. A defect that rebuilds its bonds in a way that wasn't calculated may cost less, which would make a limit too hopeful. No group was calculated as an interstitial. The supercell has 48 atoms, and its images lie 10.1 Å apart. There, at one mean-value k-point, away from Γ, VASP relaxed 116 defect structures with PBEsol, and then, with r²SCAN+rVV10, each defect's best at each charge that it held. A relaxation stops, often at its first step in the second functional, once it is predicted to gain under 4 meV more in the first or 8 meV in the second, and that gain is counted. One that runs out of steps may have up to 50 meV left. The size correction (after Kumagai and Oba) uses a static permittivity of 5.5 to 14.3 by axis.", "A limit is the Fermi level at which the first of these native defects costs nothing, and says nothing of whether a dopant dissolves or is shallow.", "The remaining notes are on the crystal's structure and ground state.", "The gap in r²SCAN+rVV10 is typically 20 to 30% too narrow, by our tests."], "caution": "Some of these results are doubtful; see the notes after them.", "values": {"host_band_gap_eV": 1.79, "p_type_limit_above_valence_band_eV": -0.48, "n_type_limit_below_conduction_band_eV": -0.04, "growth_for_these_limits": "the best for each doping"}, "structure": {"cell": {"a": 5.1, "b": 18.193, "c": 3.596}, "sites": [["Hf", "4c", 0, 0.1742, 0.25], ["S", "4c", 0, 0.7239, 0.25], ["S", "8g", 0.2042, 0.9111, 0.25]], "relaxed_in": "r²SCAN+rVV10", "starting_structure": "a calculated one from the Alexandria database"}, "ground_state": {"method": "r²SCAN+rVV10", "program": "our DFT code", "energy_above_hull_meV_per_atom": 8, "magnetic_order": "none"}, "notes_on_the_results": {"notes": ["Aligned by the mean electrostatic potential, HSE06's valence-band top lies 0.35 eV below r²SCAN+rVV10's, and its conduction-band bottom 0.20 eV above r²SCAN+rVV10's, whose gap is 1.25 eV with the supercell's settings. These values leave out spin–orbit coupling, which hardly changes the ground state's gap. The chemical potentials are bounded by the crystal's competing phases, calculated in our DFT code with r²SCAN+rVV10 at 0 K. Any lower form of its own formula is ignored.", "p-type limit: −0.48 eV, counted from the valence-band top into the gap, and so inside the band. Only with the Fermi level there would Hf on S (4+) cost nothing. This is in the growth that favours p-type doping most, with chemical potentials, counted from the elements at 0 K, of −5.54 eV for Hf and 0.00 eV for S, in equilibrium with elemental S.", "In that growth, with the Fermi level at the valence-band top, the formation energies, in the order in which the donors would pin it, are 1.93 eV for Hf on S (4+), 2.36 eV for interstitial Hf (4+), 1.19 eV for interstitial S (2+), 1.94 eV for interstitial Hf (3+, spin 1/2), 2.02 eV for Hf on S (3+, spin 1/2), 2.14 eV for interstitial S (3+, spin 1/2), 1.43 eV for interstitial Hf (2+), 2.38 eV for S on Hf (3+, spin 1/2), 1.65 eV for S on Hf (2+, spin 1), 1.72 eV for the S₂ vacancy (2+), 3.48 eV for interstitial S (4+), 1.86 eV for the S vacancy (2+), 4.11 eV for S on Hf (4+), 6.50 eV for Hf on S (6+), 5.47 eV for Hf on S (5+, spin 1/2), 2.67 eV for Hf on S (2+), 1.64 eV for interstitial S (+, spin 1/2), 2.22 eV for S on Hf (+, spin 1/2), 2.33 eV for interstitial Hf (+, spin 1/2), 2.70 eV for the S vacancy (+, spin 1/2), 2.86 eV for Hf on S (+, spin 1/2) and 2.98 eV for the Hf vacancy (+, spin 1/2). Where a defect costs more at a greater charge, by these energies it never takes that charge with the Fermi level in the gap. Hf on S (4+) has 6 S at 2.44 to 2.72 Å, where S had 1 S at 2.08 Å, and lies 2.3 Å off the site, and one S atom has moved 1.7 Å towards the defect's site.", "n-type limit: −0.04 eV, counted from the conduction-band bottom into the gap, and so inside the band. Only with the Fermi level there would the S vacancy (2−) cost nothing. By HSE06's edges that is too near the edge to tell whether n-type doping is hindered. This is in the same growth.", "In that growth, with the Fermi level at the conduction-band bottom, the formation energies, in the order in which the acceptors would pin it, are 0.08 eV for the S vacancy (2−), 0.78 eV for the S vacancy (4−), 0.67 eV for interstitial S (2−), 1.92 eV for S on Hf (4−), 2.06 eV for interstitial S (4−), 1.60 eV for the Hf vacancy (3−, spin 1/2), 1.62 eV for interstitial S (3−, spin 1/2), 1.75 eV for S on Hf (3−, spin 1/2), 3.52 eV for S on Hf (6−), 4.29 eV for S on Hf (7−, spin 1/2), 3.09 eV for S on Hf (5−, spin 1/2), 2.54 eV for the Hf vacancy (4−), 1.41 eV for the Hf vacancy (2−), 2.22 eV for interstitial Hf (3−, spin 1/2), 3.01 eV for interstitial Hf (4−), 1.62 eV for S on Hf (2−), 4.48 eV for interstitial Hf (5−, spin 1/2), 3.89 eV for Hf on S (4−), 2.10 eV for interstitial Hf (2−), 3.90 eV for Hf on S (3−, spin 1/2), 3.21 eV for Hf on S (2−), 1.89 eV for the Hf vacancy (−, spin 1/2) and 2.65 eV for interstitial Hf (−, spin 1/2). Where a defect costs more at a greater charge, by these energies it never takes that charge with the Fermi level in the gap. Around the S vacancy (2−), one S atom nearby moves 1.0 Å, to lie between two empty sites, and then has 2 Hf at 2.43 Å, and two S have formed a bond of 2.28 Å.", "The Hf vacancy (2+), the S vacancy (4+), the S vacancy (3+), the S₂ vacancy (4+) and the S₂ vacancy (3+) are left out, since each doesn't hold that charge here, and takes electrons from the valence band or from distant atoms. The S₂ vacancy (+), the S₂ vacancy (2−), the S₂ vacancy (−) and Hf on S (−) are left out, since each doesn't hold that charge here, and gives electrons to the conduction band or to distant atoms. Whether a defect holds a charge was tested only in PBEsol or r²SCAN, so a state that is left out might be held with the Fermi level between r²SCAN's band edge and HSE06's. Both limits lie beyond r²SCAN's own band edges, so such a state could pin the Fermi level sooner. A hole or an electron in a wide orbital that is made of a band's own states is taken to move with that band's edge from r²SCAN to HSE06. The formation energies above include that change, which is 0.35 eV for the Hf vacancy (+, spin 1/2), 0.70 eV for interstitial S (4+), 1.40 eV for S on Hf (4+), 0.35 eV for S on Hf (3+, spin 1/2), 0.35 eV for S on Hf (+, spin 1/2) and 0.20 eV for interstitial Hf (5−, spin 1/2).", "The remaining notes are on the crystal's structure and ground state.", "The crystal lies 8 meV per atom above another structure of this formula, one from the Materials Project in space group P2_1/m."]}, "run_times": {"this_property": ["Our DFT code, r²SCAN single point, 2 runs (8 atoms): 8 s (60 k-points) and 10 s (224 k-points) on 4 vCPUs (AMD EPYC).", "Our DFT code, r²SCAN single point with band energies, 2 runs (8 atoms, 60 k-points): 6 s (bands at 4 k-points) and 10 s (bands at 68 k-points) on 4 vCPUs (AMD EPYC).", "Our DFT code, HSE06 single point with band energies (8 atoms, 96 k-points, bands at 1 k-point): 47 s on 16 vCPUs (AMD EPYC).", "Our DFT code, r²SCAN single point with band energies (8 atoms, 140 k-points, bands at 4 k-points): 5 s on 4 vCPUs (AMD EPYC).", "Our DFT code, r²SCAN DFPT Γ-point phonons, permittivity and Born charges with their ground state (8 atoms, 140 k-points, 480-point k-mesh for the density and further k-points of its own for the field's response): 55 s on 16 vCPUs (AMD EPYC).", "pydefect, finite-size charge corrections, 164 runs: 2 to 4 s each on 4 vCPUs, summing to 7.4 min.", "Its runs, timed or not, include those on the perfect crystal, and any on an element, but not those behind its hull of competing phases."]}}